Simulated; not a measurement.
{"formula": "ScIrGe", "space_group": "P-62m", "property": "relaxed structure and formation energy", "method": {"name": "r²SCAN", "program": "our DFT code", "known_error": "On alloys and other crystals with few anions or none in our tests, it missed measured formation enthalpies by 0.05 eV per atom and volumes by 1.5% on average. Its competing phases and elements may have used any of our builds. Put on one zero, their energies agreed within 0.13 meV per atom in nine of ten, but about one magnetic run in fifty ended in another state."}, "notes": ["A learned potential took the relaxation's first steps, and DFT finished it. No distortion of lower symmetry was looked for, except any that an order of spins or orbitals brings, so the crystal may be unstable against one.", "The values with spin–orbit coupling rest on a further run, with no atom moved. All the others leave it out. In our tests on six compounds, our DFT code and VASP differed by 0.01 eV per atom on average in the coupling's effect on the formation energy.", "The hull is built from a list of measured and predicted phases of these elements, in the same method. Most of those were relaxed by a learned potential and then loosely by DFT, which in a few left the potential's cell as it was.", "In our tests the cohesive energies of 22 transition metals missed by 0.4 eV per atom on average, and a compound carries its elements' errors in proportion.", "The states at the Fermi level are averaged over about 0.1 eV.", "A label such as Ge1 counts that element's sites, in the structure's order.", "The formation energy is relative to hcp Sc (ferromagnetic in r²SCAN, unlike the real metal; the moments lower that metal by about 40 meV per Sc atom), fcc Ir and diamond Ge."], "structure": {"cell": {"a": 6.638, "c": 3.868}, "sites": [["Sc", "3f", 0.4184, 0, 0], ["Ir", "3g", 0.7544, 0, 0.5], ["Ge", "1a", 0, 0, 0], ["Ge", "2d", "1/3", "2/3", 0.5]], "relaxed_in": "r²SCAN", "before_relaxation": {"source": "a calculated one from the Open Quantum Materials Database", "space_group": "P-62m", "cell": {"a": 6.677, "c": 3.892}, "sites": [["Sc", "3f", 0.421, 0, 0], ["Ir", "3g", 0.7539, 0, 0.5], ["Ge", "1a", 0, 0, 0], ["Ge", "2d", "1/3", "2/3", 0.5]]}}, "values": {"formation_energy_eV_per_atom": -1.028, "energy_above_hull_meV_per_atom": 6, "cohesive_energy_eV_per_atom": 6.04, "band_gap_eV": 0.0, "states_at_fermi_level_per_eV_per_atom": 0.28, "unenhanced_sommerfeld_coefficient_mJ_per_K2_per_mol_of_atoms": 0.66, "density_g_per_cm3": 10.46, "volume_Å3_per_atom": 16.4, "magnetic_order": "none", "formation_energy_with_spin_orbit_eV_per_atom": -1.018, "band_gap_with_spin_orbit_eV": 0.0, "states_at_fermi_level_with_spin_orbit_per_eV_per_atom": 0.29, "dimensions_of_bonding": 3, "is_polar": false, "nearest_neighbours_Å": {"Ir–Ge": 2.53, "Sc–Ge": 2.78}, "neighbours": {"Sc": "5 Ge at 2.78 Å, 6 Ir (2 at 2.95 and 4 at 3.10 Å) and 4 Sc at 3.45 Å", "Ir": "4 Ge (2 at 2.53 and 2 at 2.55 Å), 2 Ir at 2.82 Å and 6 Sc (2 at 2.95 and 4 at 3.10 Å)", "Ge1": "6 Ir at 2.53 Å and 3 Sc at 2.78 Å", "Ge2": "3 Ir at 2.55 Å and 6 Sc at 2.78 Å"}, "shortest_distances_of_other_pairs_Å": {"Ge–Ge": 3.83}, "lowest_mixture_of_other_formulas": [{"formula": "Sc4Ir7Ge6", "space_group": "Im-3m", "share_of_atoms": 0.472, "formation_energy_eV_per_atom": -0.927, "structure_is_from": "the Materials Project"}, {"formula": "Sc2IrGe2", "space_group": "P4/mbm", "share_of_atoms": 0.417, "formation_energy_eV_per_atom": -0.969, "structure_is_from": "OQMD"}, {"formula": "ScIr", "space_group": "Pm-3m", "share_of_atoms": 0.111, "formation_energy_eV_per_atom": -1.122, "structure_is_from": "the Materials Project"}], "energy_above_that_mixture_meV_per_atom": -62}, "notes_on_the_results": {"notes": ["The crystal lies 6 meV per atom above another structure of this formula, one from the Materials Project in space group Pnma. That structure has a formation energy of −1.035 eV per atom and 16.7 Å³ per atom, and is listed with 12 atoms in its primitive cell. On its own mesh of k-points, that structure's gap is zero in r²SCAN. The Materials Project or the COD lists a sample in that space group.", "The relaxed crystal is itself among the listed phases, one built by analogy with a form of ScRhGe.", "No lower state came from starting with parallel spins.", "Its electrons could fill whole bands, but these overlap the next by at least 1.76 eV."]}, "run_times": {"relaxation_and_ground_state": ["The learned potential PET-MAD, first guess at the structure, which DFT may not use (9 atoms): 17 s on 4 vCPUs (AMD EPYC).", "Our DFT code, r²SCAN single point, 5 runs (9 atoms): from 13 s (243 k-points, light settings) to 26 s (832 k-points) on 4 vCPUs (AMD EPYC), summing to 95 s.", "Our DFT code, r²SCAN relaxation (9 atoms, 360 k-points, 6 steps): 26 s on 4 vCPUs (AMD EPYC).", "Our DFT code, r²SCAN single point with band energies (9 atoms, 360 k-points, bands at 144 k-points): 28 s on 4 vCPUs (AMD EPYC).", "Our DFT code, r²SCAN single point with density of states (9 atoms, 200 k-points, 1,600-point k-mesh for the density of states): 18 s on 4 vCPUs (AMD EPYC).", "Our DFT code, r²SCAN+SOC single point with density of states (9 atoms, 200 k-points, 1,600-point k-mesh for the density of states): 27 s on 16 vCPUs (AMD EPYC).", "Together these used 19 vCPU-minutes."]}}